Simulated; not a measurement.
{"formula": "AcI2F", "space_group": "R3m", "property": "one free layer's structure and bands, and the energy to peel it off the crystal", "method": {"name": "r²SCAN+rVV10, with HSE06 for the gap that is marked so", "program": "dft", "known_error": "In our tests its exfoliation energies lay within the wide scatter of measurements for three crystals and 35% under the one measurement for a fourth, the gaps of 11 monolayers were on average a fifth narrower than tunnelling spectra give on a substrate (which itself narrows them), and the ionisation energies of three dichalcogenides were within 0.15 eV of the usual values on a substrate, so that with the narrow gaps their affinities came out 0.4 to 0.6 eV too large, while wide-gap BN's ionisation energy was 1.5 eV too small. Those tests were all without HSE06."}, "notes": ["The layer's other figures leave out spin–orbit coupling.", "The shortest contact between the crystal's layers is I–I.", "The layer was relaxed with about 14 Å of vacuum between its images, keeping its symmetry, and wasn't tested for distortions or unstable vibrations. Its cell is converged to about 0.3% by its stress, with any steps made between relaxations in fixed cells.", "The space group and the ground state are the bulk crystal's, as are the sizes of the errors in the later notes, though their warnings about the method hold for the layer too.", "The remaining notes are on the crystal's structure and ground state.", "The gap of a halide in r²SCAN+rVV10 is typically 25 to 35% too narrow, by our tests.", "With spin–orbit coupling a gap in r²SCAN+rVV10 is usually too narrow, so it needn't be nearer the real one than the gap without."], "caution": "Some of these results are doubtful; see the notes after them.", "structure": {"free_layer": {"layer_group_in_its_standard_setting": "p-6m2", "cell": {"a": 4.422, "b": 4.422, "gamma": 120.0}, "columns": ["element", "x", "y", "height_Å"], "atoms": [["Ac", 0.0, 0.0, 0.0], ["I", 0.3333, 0.6667, -2.269], ["I", 0.3333, 0.6667, 2.269], ["F", 0.6667, 0.3333, 0.0]], "relaxed_in": "r²SCAN+rVV10"}, "bulk_crystal": {"cell": {"a": 4.422, "c": 23.801}, "sites": [["Ac", "3a", 0, 0, 0], ["I", "3a", 0, 0, 0.238], ["I", "3a", 0, 0, 0.4287], ["F", "3a", 0, 0, 0.6667]], "relaxed_in": "r²SCAN+rVV10", "starting_structure": "a calculated one from the Alexandria database"}}, "values": {"exfoliation_energy_meV_per_Å2": 11.7, "exfoliation_energy_meV_per_atom": 50, "layer_band_gap_eV": 3.86, "layer_gap_is_direct": true, "layer_valence_top_at": "Γ", "layer_conduction_bottom_at": "Γ", "layer_band_gap_hse06_eV": 4.39, "layer_band_gap_with_spin_orbit_eV": 3.53, "layer_ionisation_energy_eV": 6.98, "layer_electron_affinity_eV": 3.11, "layer_magnetic_order": "none", "layer_thickness_between_outermost_nuclei_Å": 4.54, "layer_strain_when_freed_percent": 0.0, "layer_spacing_in_the_crystal_Å": 7.93, "shortest_contact_between_layers_Å": 4.25}, "ground_state": {"method": "r²SCAN+rVV10", "program": "dft", "energy_above_hull_meV_per_atom": 0, "magnetic_order": "none"}, "notes_on_the_results": {"notes": ["Where the edges lie is less sure than the gap, since other valleys may come close.", "In HSE06, by the DFT code, at the same positions and without spin–orbit coupling, the layer's gap is 4.39 eV, direct or nearly so. The crystal's gap in HSE06 is 4.28 eV.", "In the DFT code's r²SCAN+rVV10, the layer's gap is 3.53 eV with spin–orbit coupling and 3.86 eV without.", "The remaining notes are on the crystal's structure and ground state.", "The crystal's relaxation began in space group Cm with 4 atoms in the primitive cell, and ended within 0.03 Å of the higher symmetry of space group R3m."]}, "run_times": {"this_property": ["r²SCAN+rVV10 single point, 5 runs (4 atoms): from 30 s (100 k-points) to 48 s (50 k-points, cell with vacuum) on 4 vCPUs (Intel Xeon), summing to 3.6 min.", "r²SCAN+rVV10 relaxation in a fixed cell, 2 runs (4 atoms, 25 k-points, cell with vacuum): 69 s (2 steps) and 2.5 min (4 steps) on 4 vCPUs (Intel Xeon).", "r²SCAN+rVV10 single point with band energies, 4 runs (4 atoms, 25 k-points, cell with vacuum): from 52 s (bands at 11 k-points) to 71 s (bands at 46 k-points) on 4 vCPUs (Intel Xeon), summing to 4.1 min.", "HSE06 single point with band energies, 2 runs (4 atoms): 23 s (25 k-points, bands at 1 k-point, cell with vacuum) and 36 s (50 k-points, bands at 2 k-points) on 16 vCPUs (Intel Xeon).", "r²SCAN+rVV10+SOC single point with band energies (4 atoms, 50 k-points, bands at 7 k-points, cell with vacuum): 2.0 min on 4 vCPUs (Intel Xeon).", "r²SCAN+rVV10+SOC single point with band energies (4 atoms, 50 k-points, with a search for the band edges over many further k-points, cell with vacuum): 31 s on 16 vCPUs (Intel Xeon).", "Together these used 78 vCPU-minutes."]}}